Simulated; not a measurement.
{"formula": "BaEr2CuO5", "space_group": "Pnma", "property": "a calculation that gave no result", "of": "the electronic and static permittivities, Born charges and optical vibrations at Γ", "method": {"name": "the dielectric response, starting from the crystal as relaxed in r²SCAN+U (U = 3 eV on Cu)", "program": "our DFT code", "in_general": "Perturbation theory gives the electronic permittivity and, except in most magnets, the Born charges. Where it can't take the ground state's functional, another stands in. Harmonic vibrations give the ions' part. Against measurements, r²SCAN's electronic permittivity was typically 5% off (HSE06's 2%), at worst 31% high or 66% low, and the top frequency 3%. Across 120 crystals, r²SCAN's static permittivity was typically 4% off below 20, and 21% above. Our DFT code gives the electrons' response and force constants. A repeat uses VASP. Our own scripts take slopes where runs give only forces or Berry phases, impose symmetry and sum rules, find the modes, and apply Gonze and Lee's formulas.", "caveats": ["Our PAW files hold the 4f electrons of Er in the core, as those of a trivalent ion, so its 4f moments and levels are left out unless a method treats that shell by name."]}, "notes": ["Its times may leave out other runs that it had begun."], "structure": {"cell": {"a": 12.066, "b": 5.619, "c": 7.076}, "sites": [["Ba", "4c", 0.0956, 0.25, 0.0702], ["Er", "4c", 0.2119, 0.25, 0.6164], ["Er", "4c", 0.426, 0.25, 0.8975], ["Cu", "4c", 0.3399, 0.25, 0.2861], ["O", "4c", 0.3991, 0.25, 0.584], ["O", "8d", 0.0677, -0.0052, 0.6629], ["O", "8d", 0.2275, 0.0031, 0.358]], "relaxed_in": "r²SCAN+U (U = 3 eV on Cu)", "starting_structure": "a measured one from the Crystallography Open Database"}, "notes_on_the_results": {"notes": ["It was stopped before it finished."]}, "run_times": {"this_calculation": ["Our DFT code, r²SCAN+U finite-difference Γ-point phonons with their ground state, unfinished (72 atoms, 16 k-points, spin-polarised): 5.4 h on 16 vCPUs (AMD EPYC)."]}}